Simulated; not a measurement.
{"case": "F as an interstitial at the interface of Al₀.₅Ga₀.₅As on GaAs(001)", "method": "The results below are calculated by density functional theory, and not measured. Each follows the name of its functional. The learned potential PET-MAD relaxed 146 starting structures. From its lowest, the roomiest holes, forms found in other regions and displacements of the best, r²SCAN in our DFT code (PAW, 500 eV, Gaussian smearing of 0.1 eV) relaxed 33 to 0.02 eV/Å on a shifted 3×3 k-mesh, and gave the listed sites' values on 7×7. The cell keeps the clean superlattice's size. HSE06, also in our DFT code, ran on the whole cell at r²SCAN's structures. Its value is its difference from r²SCAN on 2×2, added to r²SCAN's. Taking that on 2×2 with another shift instead moves the energies and shifts that are given by up to 0.01 eV. For 1 of HSE06's sites our DFT code warned that a state with a gap or unpaired electrons might lie lower, which wasn't pursued. Band edges are the bulk crystal's in the same functional, placed in the cell by the potential at its atoms. For the lower density, only each region's lowest site, and any undistorted rival of a distorted one, were relaxed again by r²SCAN in a wider cell, with spin where they had it and values on 4×4. The meshes leave a change of under about 0.03 eV between the densities unresolved. A site has spin only where a moment is given. Nothing has spin–orbit coupling.", "check_against_measurements": "Eight partition energies, of B, P and As between Si or Ge and SiGe and of Be and Zn at junctions on GaAs and InP, were compared with values worked out from measured concentrations, after scaling to the measured alloy where that differed. r²SCAN had the preferred side right in all eight and missed them by 0.05 eV (root mean square), and HSE06 by 0.07 eV, against 0.12 eV for guessing no preference. Arsenic was tested only against Ge, and the values on Si are means over two ordered alloys, of which that with 25% Ge gave P no preference. No measurement tested the segregation energies to the interface itself, the shifts, the offsets, any interstitial, any other dopant or host, or any other sort of junction.", "numerical_checks": "In 13 cases at such junctions, r²SCAN single points in VASP came within 0.02 eV of our DFT code's for one segregation energy each and any shift, and a finer k-mesh moved those by up to 0.02 eV. A longer search found no lower site for that energy. In eight more, with Li, Na, Cu, Br, Tl, Pb, Sc and Cd, r²SCAN in VASP came within 0.03 eV.", "limits": "This is one ordered interface at 0 K, with one dopant atom in each cell. It has no steps, dislocations, vacancies, clusters or second phases, which can dominate a real sample, and nothing tests whether so much of the dopant would dissolve.", "interface": "Calculated figures here are r²SCAN's, unless another method is named. The cell is a coherent (001) superlattice of 28 Å of GaAs and 28 Å of Al₀.₅Ga₀.₅As, in the zinc-blende structure, at r²SCAN's lattice constant of GaAs (a = 5.667 Å). The Al₀.₅Ga₀.₅As is compressed by 0.1% in the plane. The Al₀.₅Ga₀.₅As is an ordered stand-in for the random alloy, in which every As has two Al and two Ga neighbours. Its cations have the CuAu order, along an axis in the interface's plane. The two crystals share a plane of As at each interface, which is counted with the crystal below it. The atoms and the period were relaxed in r²SCAN from the ideal lattice's sites. No intermixed or stepped interface was tried, and there are no dislocations.", "definitions": "The segregation energy is that of the cell with F on the lowest site found at the interface, less that with it on the lowest found in one side's interior, both as an interstitial. It is negative where the dopant prefers the interface, which reaches from about 3.5 Å under the boundary to 3.6 Å over it. The boundary is the height at which GaAs, below, meets Al₀.₅Ga₀.₅As. The energies in sites count from that lowest site at the interface. Every cell is neutral and has one dopant, so in an interior too the dopants form a sheet. Its carriers can pass to the other side, 1 to 2 nm away, so that reference isn't a bulk crystal's at a set Fermi level. The shift is the rise that the dopant gives to the bands of Al₀.₅Ga₀.₅As against those of GaAs, from the electrostatic potential at each side's deep atoms, followed along its slope to the boundary. Only one of the cell's two interfaces is doped. An offset is the edge of Al₀.₅Ga₀.₅As less that of GaAs. It wasn't tried in place of Ga, As or Al, where it may lie lower.", "dopant_density_in_1e14_per_cm2": 1.56, "segregation_energy_eV": {"from the interior of GaAs": {"r2SCAN": -0.85, "HSE06": -0.87}, "from the interior of Al₀.₅Ga₀.₅As": {"r2SCAN": -0.06, "HSE06": -0.06}}, "band_offset_shift_eV": {"r2SCAN": null, "HSE06": null}, "lowest_site_at_the_interface": {"relaxed_in": "r2SCAN", "place": "the interface", "sort": "as an interstitial", "height_over_the_boundary_A": 2.8, "neighbours": "2 Al at 1.89 Å"}, "partition_energy_eV": {"inside Al₀.₅Ga₀.₅As less inside GaAs": {"r2SCAN": -0.79, "HSE06": -0.81}}, "band_offsets_eV": {"r2SCAN": {"clean": {"valence": -0.25, "conduction": 0.26}}, "HSE06": {"clean": {"valence": -0.25, "conduction": 0.24}}}, "at_a_lower_density_in_r2SCAN": {"dopant_density_in_1e14_per_cm2": 0.78, "segregation_energy_eV": {"from the interior of GaAs": -0.8, "from the interior of Al₀.₅Ga₀.₅As": -0.07}, "band_offset_shift_eV": null, "neighbours_at_the_interface": "2 Al at 1.90 to 1.91 Å"}, "sites": [{"relaxed_in": "r2SCAN", "place": "the interior of GaAs", "sort": "as an interstitial", "height_over_the_boundary_A": -14.2, "neighbours": "4 Ga at 2.23 to 2.46 Å", "counts_as_the_interface": false, "energy_eV": {"r2SCAN": 0.85, "HSE06": 0.87}}, {"relaxed_in": "r2SCAN", "place": "the interface", "sort": "as an interstitial", "height_over_the_boundary_A": -2.9, "neighbours": "4 Ga at 2.14 to 2.45 Å", "counts_as_the_interface": true, "energy_eV": {"r2SCAN": 0.9}, "band_offset_shift_eV": {"r2SCAN": null}}, {"relaxed_in": "r2SCAN", "place": "the interface", "sort": "as an interstitial", "height_over_the_boundary_A": 0.1, "neighbours": "1 Al at 1.78 Å", "counts_as_the_interface": true, "energy_eV": {"r2SCAN": 0.28}, "band_offset_shift_eV": {"r2SCAN": null}}, {"relaxed_in": "r2SCAN", "place": "the interface", "sort": "as an interstitial", "height_over_the_boundary_A": 1.4, "neighbours": "1 Al at 1.74 Å", "counts_as_the_interface": true, "energy_eV": {"r2SCAN": 1.12}, "band_offset_shift_eV": {"r2SCAN": null}}, {"relaxed_in": "r2SCAN", "place": "the interface", "sort": "as an interstitial", "height_over_the_boundary_A": 2.8, "neighbours": "2 Al at 1.89 Å", "counts_as_the_interface": true, "energy_eV": {"r2SCAN": 0.0, "HSE06": 0.0}, "band_offset_shift_eV": {"r2SCAN": null, "HSE06": null}}, {"relaxed_in": "r2SCAN", "place": "the interior of Al₀.₅Ga₀.₅As", "sort": "as an interstitial", "height_over_the_boundary_A": 11.4, "neighbours": "2 Al at 1.89 Å", "counts_as_the_interface": false, "energy_eV": {"r2SCAN": 0.06, "HSE06": 0.06}}, {"relaxed_in": "r2SCAN", "place": "the interior of Al₀.₅Ga₀.₅As", "sort": "as an interstitial", "height_over_the_boundary_A": 14.2, "neighbours": "2 Al at 1.89 Å", "counts_as_the_interface": false, "energy_eV": {"r2SCAN": 0.06}}], "change_in_an_electrons_potential_energy": {"about": "In r²SCAN, with the dopant on that lowest site: the median over the other atoms in slices of 4 Å, against the deep atoms of GaAs.", "height_over_the_boundary_A": [-26, -22, -18, -14, -10, -6, -1, 2, 6, 10, 14, 18, 22, 26, 28], "eV": [0.02, 0.0, -0.01, -0.01, 0.02, 0.08, 0.25, 0.45, 0.39, 0.28, 0.19, 0.13, 0.1, 0.06, 0.04]}, "why_null": ["For r²SCAN's shift, HSE06's shift, the lower density's shift and a shift in sites: the doped cell has a partly filled band or bent bands, so that the shift depends on where it's read."], "structures": {"about": "Cartesian positions in Å, both relaxed in r²SCAN. The doped one has the lowest site at the interface, and began from PET-MAD's relaxed structure. Atoms count from 1.", "cell": [[8.0147, 0.0, 0.0], [0.0, 8.0147, 0.0], [0.0, 0.0, 56.7324]], "boundary_z": 27.62, "clean": ["Ga 0.001 0.000 0.704", "Ga 4.008 4.008 0.704", "Ga 4.007 0.001 0.701", "Ga 0.001 4.008 0.701", "As 2.005 0.001 2.119", "As 6.013 4.009 2.119", "As 6.011 -0.002 2.119", "As 2.004 4.005 2.119", "Ga 2.004 2.003 3.536", "Ga 6.013 6.011 3.536", "Ga 2.005 6.011 3.534", "Ga 6.011 2.003 3.533", "As 4.008 2.004 4.951", "As 0.002 6.010 4.951", "As 4.009 6.010 4.951", "As 0.000 2.002 4.951", "Ga 0.001 -0.001 6.368", "Ga 4.008 4.007 6.368", "Ga 4.008 0.000 6.367", "Ga 0.001 4.006 6.367", "As 2.005 0.000 7.784", "As 6.012 4.008 7.785", "As 6.012 0.000 7.784", "As 2.005 4.006 7.784", "Ga 2.004 2.003 9.201", "Ga 6.012 6.011 9.202", "Ga 2.005 6.011 9.200", "Ga 6.010 2.004 9.200", "As 4.008 2.005 10.618", "As 0.001 6.011 10.617", "As 4.008 6.012 10.618", "As -0.001 2.004 10.617", "Ga -0.001 0.000 12.034", "Ga 4.007 4.008 12.035", "Ga 4.006 0.001 12.034", "Ga 0.000 4.008 12.034", "As 2.003 0.002 13.451", "As 6.010 4.010 13.451", "As 6.010 0.003 13.450", "As 2.003 4.009 13.451", "Ga 2.001 2.006 14.867", "Ga 6.009 6.014 14.867", "Ga 2.002 6.013 14.868", "Ga 6.008 2.006 14.867", "As 4.005 2.007 16.284", "As -0.002 6.013 16.284", "As 4.006 6.014 16.284", "As -0.003 2.006 16.284", "Ga -0.002 0.002 17.700", "Ga 4.005 4.010 17.701", "Ga 4.004 0.003 17.701", "Ga -0.003 4.010 17.700", "As 2.000 0.003 19.118", "As 6.008 4.011 19.118", "As 6.008 0.004 19.117", "As 2.000 4.010 19.117", "Ga 2.001 2.007 20.535", "Ga 6.008 6.015 20.534", "Ga 2.001 6.014 20.534", "Ga 6.008 2.007 20.534", "As 4.004 2.006 21.951", "As -0.003 6.013 21.950", "As 4.004 6.014 21.951", "As -0.003 2.007 21.951", "Ga -0.002 0.002 23.366", "Ga 4.005 4.010 23.366", "Ga 4.005 0.002 23.368", "Ga -0.003 4.010 23.368", "As 2.000 0.000 24.783", "As 6.007 4.008 24.783", "As 6.011 0.001 24.783", "As 2.003 4.008 24.783", "Ga 2.004 2.004 26.198", "Ga 6.011 6.012 26.198", "Ga 2.004 6.011 26.201", "Ga 6.012 2.004 26.201", "As 4.006 2.003 27.619", "As -0.002 6.011 27.619", "As 4.009 6.009 27.619", "As 0.003 2.003 27.619", "Al 0.002 -0.001 29.036", "Al 4.009 4.006 29.037", "Ga 4.009 -0.001 29.037", "Ga 0.001 4.007 29.036", "As 2.002 -0.002 30.456", "As 6.010 4.006 30.456", "As 6.015 -0.003 30.457", "As 2.007 4.004 30.457", "Al 2.006 2.000 31.876", "Al 6.012 6.009 31.876", "Ga 2.005 6.008 31.878", "Ga 6.013 2.002 31.878", "As 4.007 2.003 33.297", "As -0.002 6.010 33.297", "As 4.012 6.006 33.297", "As 0.006 1.998 33.297", "Al 0.002 -0.003 34.717", "Al 4.009 4.004 34.717", "Ga 4.010 -0.003 34.718", "Ga 0.001 4.005 34.717", "As 2.003 -0.001 36.137", "As 6.010 4.007 36.137", "As 6.016 -0.005 36.137", "As 2.008 4.002 36.137", "Al 2.005 2.001 37.557", "Al 6.012 6.008 37.557", "Ga 2.005 6.008 37.557", "Ga 6.012 2.001 37.558", "As 4.006 2.004 38.977", "As -0.002 6.011 38.977", "As 4.011 6.006 38.978", "As 0.004 1.999 38.977", "Al 0.000 -0.002 40.397", "Al 4.007 4.005 40.398", "Ga 4.007 -0.002 40.398", "Ga 0.000 4.005 40.397", "As 2.001 0.001 41.818", "As 6.008 4.009 41.818", "As 6.013 -0.004 41.818", "As 2.006 4.003 41.817", "Al 2.002 2.002 43.238", "Al 6.010 6.010 43.238", "Ga 2.002 6.010 43.238", "Ga 6.010 2.003 43.238", "As 4.003 2.006 44.658", "As -0.004 6.013 44.658", "As 4.008 6.008 44.658", "As 0.001 2.001 44.658", "Al -0.003 0.000 46.078", "Al 4.004 4.007 46.078", "Ga 4.004 0.000 46.078", "Ga -0.003 4.007 46.078", "As 1.998 0.004 47.498", "As 6.005 4.011 47.498", "As 6.011 -0.001 47.498", "As 2.003 4.006 47.498", "Al 2.001 2.005 48.918", "Al 6.008 6.012 48.918", "Ga 2.001 6.012 48.918", "Ga 6.008 2.005 48.918", "As 4.002 2.008 50.338", "As -0.005 6.015 50.338", "As 4.007 6.010 50.338", "As 0.000 2.002 50.338", "Al -0.002 0.001 51.759", "Al 4.005 4.009 51.759", "Ga 4.006 0.002 51.757", "Ga -0.002 4.008 51.757", "As 2.001 0.003 53.178", "As 6.008 4.012 53.178", "As 6.010 0.000 53.179", "As 2.003 4.006 53.179", "Al 2.003 2.005 54.598", "Al 6.010 6.013 54.598", "Ga 2.003 6.012 54.599", "Ga 6.010 2.006 54.599", "As 4.005 2.007 56.016", "As -0.002 6.013 56.016", "As 4.008 6.010 56.016", "As 0.000 2.003 56.016"], "doped": ["Ga 0.039 -0.036 0.698", "Ga 4.046 3.971 0.698", "Ga 4.046 -0.036 0.696", "Ga 0.039 3.971 0.696", "As 2.042 -0.040 2.115", "As 6.049 3.968 2.115", "As 6.048 -0.043 2.115", "As 2.041 3.965 2.115", "Ga 2.036 1.961 3.531", "Ga 6.044 5.969 3.531", "Ga 2.036 5.969 3.529", "Ga 6.044 1.961 3.529", "As 4.039 1.956 4.948", "As 0.032 5.964 4.948", "As 4.038 5.964 4.948", "As 0.031 1.956 4.948", "Ga 0.026 -0.049 6.364", "Ga 4.034 3.959 6.364", "Ga 4.034 -0.049 6.364", "Ga 0.026 3.959 6.364", "As 2.029 -0.053 7.782", "As 6.036 3.954 7.782", "As 6.036 -0.054 7.782", "As 2.029 3.954 7.782", "Ga 2.024 1.949 9.198", "Ga 6.031 5.956 9.198", "Ga 2.024 5.956 9.198", "Ga 6.031 1.949 9.197", "As 4.026 1.944 10.615", "As 0.019 5.952 10.615", "As 4.026 5.951 10.615", "As 0.018 1.944 10.615", "Ga 0.013 -0.061 12.031", "Ga 4.021 3.946 12.032", "Ga 4.021 -0.060 12.031", "Ga 0.013 3.947 12.032", "As 2.016 -0.065 13.448", "As 6.023 3.942 13.449", "As 6.023 -0.065 13.449", "As 2.016 3.942 13.449", "Ga 2.010 1.937 14.866", "Ga 6.018 5.945 14.865", "Ga 2.011 5.945 14.865", "Ga 6.019 1.937 14.867", "As 4.013 1.934 16.282", "As 0.006 5.940 16.280", "As 4.013 5.942 16.282", "As 0.007 1.932 16.284", "Ga 0.002 -0.075 17.702", "Ga 4.008 3.936 17.699", "Ga 4.008 -0.071 17.700", "Ga 0.002 3.937 17.700", "As 2.004 -0.077 19.117", "As 6.011 3.933 19.113", "As 6.010 -0.076 19.115", "As 2.004 3.934 19.115", "Ga 1.997 1.928 20.533", "Ga 6.003 5.933 20.536", "Ga 2.003 5.933 20.540", "Ga 6.010 1.928 20.531", "As 4.003 1.921 21.937", "As -0.008 5.938 21.943", "As 4.004 5.923 21.958", "As -0.006 1.933 21.948", "Ga -0.010 -0.076 23.367", "Ga 4.001 3.906 23.377", "Ga 4.003 -0.077 23.367", "Ga -0.013 3.939 23.371", "As 1.995 -0.069 24.766", "As 6.002 3.916 24.788", "As 6.002 -0.066 24.776", "As 1.989 3.925 24.775", "Ga 1.939 1.921 26.210", "Ga 5.999 5.936 26.186", "Ga 2.002 5.938 26.184", "Ga 6.052 1.916 26.242", "As 3.977 1.995 27.553", "As -0.008 5.889 27.555", "As 3.997 5.990 27.617", "As 0.002 1.768 27.697", "Al -0.055 -0.338 29.276", "Al 3.976 3.962 29.030", "Ga 3.947 0.029 29.000", "Ga -0.017 3.858 28.995", "As 2.043 0.032 30.490", "As 5.973 3.966 30.416", "As 5.857 0.160 30.451", "As 1.997 4.013 30.452", "Al 2.042 2.032 31.880", "Al 6.341 6.066 31.638", "Ga 2.149 6.023 31.925", "Ga 5.976 2.065 31.917", "As 4.006 2.030 33.355", "As 0.114 6.017 33.354", "As 4.242 6.006 33.213", "As 0.018 2.012 33.291", "Al 0.071 0.011 34.727", "Al 4.086 4.065 34.706", "Ga 4.090 -0.046 34.675", "Ga 0.068 4.007 34.732", "As 2.088 0.009 36.128", "As 6.074 4.015 36.151", "As 6.076 0.007 36.139", "As 2.085 4.020 36.140", "Al 2.097 2.009 37.545", "Al 6.081 6.020 37.556", "Ga 2.066 6.023 37.551", "Ga 6.081 2.006 37.556", "As 4.081 2.008 38.986", "As 0.065 6.019 38.981", "As 4.075 6.013 38.976", "As 0.084 2.003 38.966", "Al 0.072 0.006 40.393", "Al 4.078 4.012 40.395", "Ga 4.077 -0.001 40.396", "Ga 0.073 4.006 40.387", "As 2.070 0.000 41.819", "As 6.081 4.007 41.814", "As 6.084 -0.004 41.816", "As 2.074 4.002 41.816", "Al 2.070 2.000 43.235", "Al 6.080 6.007 43.233", "Ga 2.069 6.007 43.234", "Ga 6.077 2.001 43.233", "As 4.071 1.998 44.656", "As 0.063 6.005 44.657", "As 4.076 5.999 44.654", "As 0.067 1.993 44.656", "Al 0.062 -0.010 46.074", "Al 4.069 3.998 46.074", "Ga 4.069 -0.010 46.072", "Ga 0.062 3.997 46.074", "As 2.063 -0.012 47.495", "As 6.069 3.995 47.496", "As 6.073 -0.018 47.495", "As 2.067 3.990 47.495", "Al 2.060 1.987 48.913", "Al 6.067 5.995 48.914", "Ga 2.060 5.995 48.912", "Ga 6.067 1.987 48.913", "As 4.060 1.985 50.335", "As 0.053 5.993 50.335", "As 4.064 5.986 50.335", "As 0.057 1.979 50.335", "Al 0.051 -0.023 51.755", "Al 4.058 3.985 51.755", "Ga 4.058 -0.023 51.751", "Ga 0.051 3.984 51.751", "As 2.053 -0.026 53.175", "As 6.060 3.982 53.175", "As 6.061 -0.031 53.175", "As 2.054 3.977 53.175", "Al 2.048 1.974 54.593", "Al 6.056 5.982 54.593", "Ga 2.048 5.981 54.593", "Ga 6.056 1.974 54.593", "As 4.050 1.971 56.012", "As 0.043 5.978 56.012", "As 4.051 5.975 56.012", "As 0.044 1.967 56.012", "F 7.808 6.211 30.453"]}, "run_times": ["r²SCAN relaxation in our DFT code, 29 runs (160 to 161 atoms): 225 to 1,451 s each on 16 vCPUs (AMD EPYC, Intel Xeon).", "search of the dopant's sites with the learned potential PET-MAD (160 atoms): 347 s on 16 vCPUs (AMD EPYC).", "r²SCAN relaxation in our DFT code, 10 runs (161 to 321 atoms): 195 to 815 s each on 32 vCPUs (AMD EPYC).", "r²SCAN single point in our DFT code, 14 runs (160 to 161 atoms): 198 to 437 s each on 32 vCPUs (AMD EPYC).", "HSE06 single point in our DFT code, 8 runs (160 to 161 atoms): 158 to 210 s each on 32 vCPUs (AMD EPYC).", "r²SCAN single point in our DFT code, 8 runs (160 to 161 atoms): 70 to 137 s each on 16 vCPUs (AMD EPYC, Intel Xeon).", "r²SCAN single point in our DFT code, 4 runs (320 to 321 atoms): 318 to 666 s each on 60 vCPUs (AMD EPYC, Intel Xeon).", "r²SCAN band edges of a bulk crystal in our DFT code, 4 runs (2 to 8 atoms): 2 to 16 s each on 16 vCPUs (AMD EPYC).", "HSE06 band edges of a bulk crystal in our DFT code, 2 runs (2 to 8 atoms): 8 to 33 s each on 16 vCPUs (AMD EPYC)."]}